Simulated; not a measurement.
{"formula": "Ho6FeSb2", "space_group": "P-62m", "property": "plasma frequency and Fermi velocity", "method": {"name": "r²SCAN+rVV10", "program": "Our DFT code and BoltzTraP2 26.3.1", "known_error": "In our tests on 28 metals, its plasma frequencies missed the measured ones by 13% in the median and were mostly too high, most of all in the magnets Fe and FeSn, at 1.7 and 2.6 times the measured."}, "notes": ["BoltzTraP2 interpolated the bands from 90 irreducible k-points. The sums over the Fermi surface are at 300 K, without spin–orbit coupling. The plasma frequency is Drude's, unscreened. All electrons are taken to have one mean free path λ, which isn't calculated. Correlations that make electrons heavier are left out.", "These are the figures of the magnetic order that is given, and can change much with that order.", "The remaining notes are on the crystal's structure and ground state.", "Ho is calculated as trivalent, with its 4f electrons held in the core, so their moment and levels are left out. Its PAW file is pslibrary's, regenerated with an added f projector that was set by agreement with VASP.", "r²SCAN puts the magnetic metals Cr, Fe and Co too low in energy beside many of their compounds, so one that has been made can seem unstable, most of all where that element is among its competing phases.", "The ground state's values with spin–orbit coupling are our DFT code's without it, plus the changes that VASP finds in r²SCAN, since our DFT code can't add it with our PAW files that hold 4f electrons in the core.", "r²SCAN+rVV10 can give a metal moments that are too large, or that the real one lacks, and can choose the wrong order."], "caution": "The crystal's structure or ground state is in some doubt; see the notes after the results.", "structure": {"cell": {"a": 8.124, "c": 4.114}, "sites": [["Ho", "3f", 0.4011, 0, 0], ["Ho", "3g", 0.7627, 0, 0.5], ["Fe", "1a", 0, 0, 0], ["Sb", "2d", "1/3", "2/3", 0.5]], "relaxed_in": "r²SCAN+rVV10", "starting_structure": "a measured one from the Crystallography Open Database"}, "values": {"plasma_frequency_eV": 2.05, "rms_fermi_velocity_1e5_m_per_s": 2.3, "resistivity_times_mean_free_path_1e-16_ohm_m2": 29.7, "lowest_plasma_frequency_eV": 1.87, "highest_plasma_frequency_eV": 2.36, "resistivity_times_mean_free_path_along_best_axis_1e-16_ohm_m2": 22.6, "resistivity_times_mean_free_path_along_worst_axis_1e-16_ohm_m2": 35.3, "spin_polarisation_of_current_percent": 16}, "ground_state": {"method": "r²SCAN+rVV10", "program": "our DFT code", "energy_above_hull_meV_per_atom": 11, "magnetic_order_without_4f_moments": "ferrimagnetic", "kind_of_order_is_decided_in_this_method": false}, "notes_on_the_results": {"notes": ["The plasma frequency is 1.87 eV in the ab plane and 2.36 along c, with a root mean square of 2.05.", "The resistivity times λ is 35.3 × 10⁻¹⁶ Ω m² in the ab plane and 22.6 along c, with a harmonic mean of 29.7.", "The mean plasma frequency is 1.56 eV for the majority spin and 1.32 eV for the minority spin, which add in squares. In these sums the two spins have 0.50 and 0.29 states per eV and atom, with root-mean-square velocities of 2.21 and 2.45 × 10⁵ m/s. With one relaxation time, the current's spin polarisation is 16%, in favour of the majority spin.", "The remaining notes are on the crystal's structure and ground state.", "The magnetic order is undecided, since the lowest states are too close to rank with confidence.", "Its lanthanide's own metal may have a lower magnetic order or stacking than we have counted, which could raise the energy above the hull slightly."]}, "run_times": {"this_property": ["Our DFT code, r²SCAN+rVV10 single point with band energies, 3 runs (9 atoms, 576 k-points, spin-polarised): from 68 s (bands at 90 k-points) to 85 s (bands at 320 k-points) on 16 vCPUs (AMD EPYC), summing to 3.8 min.", "BoltzTraP2, band interpolation and Boltzmann transport, 2 runs (9 atoms, 14 bands): 4 s (90 irreducible k-points) and 5 s (42 irreducible k-points) on 4 vCPUs (Intel Xeon).", "Together these used 61 vCPU-minutes."]}}